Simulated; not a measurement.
{"formula": "TaRh6Zn5", "space_group": "Cmmm", "property": "plasma frequency and Fermi velocity", "method": {"name": "r²SCAN", "program": "The DFT code and BoltzTraP2 26.3.1", "known_error": "In our tests on 28 metals, its plasma frequencies missed the measured ones by 13% in the median and were mostly too high, most of all in the magnets Fe and FeSn, at 1.7 and 2.6 times the measured."}, "notes": ["BoltzTraP2 interpolated the bands from 516 irreducible k-points. The sums over the Fermi surface are at 300 K, without spin–orbit coupling. The plasma frequency is Drude's, unscreened. All electrons are taken to have one mean free path λ, which isn't calculated. Correlations that make electrons heavier are left out."], "structure": {"cell": {"a": 4.271, "b": 12.729, "c": 6.044}, "sites": [["Ta", "2a", 0, 0, 0], ["Rh", "4l", 0, 0.5, 0.2523], ["Rh", "8n", 0, 0.1665, 0.2512], ["Zn", "2d", 0, 0, 0.5], ["Zn", "4i", 0, 0.3319, 0], ["Zn", "4j", 0, 0.3337, 0.5]], "relaxed_in": "r²SCAN", "starting_structure": "a calculated one from the Alexandria database"}, "values": {"plasma_frequency_eV": 4.12, "rms_fermi_velocity_1e5_m_per_s": 4.98, "resistivity_times_mean_free_path_1e-16_ohm_m2": 15.7, "lowest_plasma_frequency_eV": 3.69, "highest_plasma_frequency_eV": 4.87, "resistivity_times_mean_free_path_along_best_axis_1e-16_ohm_m2": 12.1, "resistivity_times_mean_free_path_along_worst_axis_1e-16_ohm_m2": 19.2}, "ground_state": {"method": "r²SCAN", "program": "dft", "energy_above_hull_meV_per_atom": 0, "magnetic_order": "none"}, "notes_on_the_results": {"notes": ["The plasma frequency is 4.87 eV along a, 3.70 along b and 3.69 along c, with a root mean square of 4.12. On their own k-mesh, these sums have 0.36 states per eV and atom at the Fermi level.", "The resistivity times λ is 12.1 × 10⁻¹⁶ Ω m² along a, 17.6 along b and 19.2 along c, with a harmonic mean of 15.7."]}, "run_times": {"this_property": ["r²SCAN single point with band energies, 5 runs (12 atoms, 270 k-points): from 10 s (bands at 88 k-points) to 33 s (bands at 320 k-points) on 16 vCPUs (AMD EPYC), summing to 1.8 min.", "BoltzTraP2, band interpolation and Boltzmann transport, 3 runs (12 atoms, 5 bands): from 4 s (88 irreducible k-points) to 6 s (516 irreducible k-points) on 4 vCPUs (Intel Xeon), summing to 16 s.", "Together these used 30 vCPU-minutes."]}}